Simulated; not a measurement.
{"formula": "V2O(BO3)", "space_group": "P2_1/c", "property": "magnetic ground state among collinear orders", "method": {"name": "r²SCAN+U (U = 1 eV on V)", "program": "dft", "known_error": "On oxides and halides with a U in our tests, it told rightly whether a magnet has a net moment or is an antiferromagnet in 158 of 184, missed measured ordered moments by 0.3 μB on average, and gave an order to 10 of 11 that really have none. Its competing phases and elements may have used one too. Put on one zero, their energies agreed within 0.13 meV per atom in nine of ten, but about one magnetic run in fifty ended in another state."}, "notes": ["The moments are spins alone, and a site's is that within a sphere whose radius is about 0.4 of its atom's shortest bond.", "A label such as V1 counts that element's sites, in the structure's order.", "With a U, an order of the d orbitals can distort a crystal far more than it really does."], "caution": "Some of these results are doubtful; see the notes after them.", "structure": {"cell": {"a": 3.115, "b": 9.201, "c": 10.014, "beta": 107.44}, "sites": [["V", "4e", 0.0449, 0.113, 0.3051], ["V", "4e", 0.3272, 0.6172, 0.5618], ["B", "4e", 0.3734, 0.1606, 0.624], ["O", "4e", 0.1309, 0.5121, 0.3781], ["O", "4e", 0.2275, 0.2344, 0.4977], ["O", "4e", 0.3985, 0.0143, 0.628], ["O", "4e", 0.4949, 0.2391, 0.7489]], "relaxed_in": "r²SCAN+U (U = 1 eV on V)", "starting_structure": "a calculated one from the Open Quantum Materials Database"}, "values": {"magnetic_order": "antiferromagnetic", "kind_of_order_is_decided_in_this_method": true, "net_moment_μB_per_formula_unit": 0.0, "site_moments_μB": {"V1": [1.88, -1.88], "V2": [1.82, -1.82], "O1": [0.03, -0.03]}, "list_of_orders": [{"order": "the ground state's order (spins opposed in none of the V2–V2 pairs at 2.85 Å, all at 2.97 Å, half of the V1–V2 pairs at 3.19 Å and all of the V1–V1 pairs at 4.72 Å)", "energy_meV_per_magnetic_atom": -36}, {"order": "spins opposed in none of the V2–V2 pairs at 2.85 Å, all at 2.97 Å, half of the V1–V2 pairs at 3.19 Å and none of the V1–V1 pairs at 4.72 Å", "energy_meV_per_magnetic_atom": -10.9}, {"order": "spins opposed in none of the V2–V2 pairs at 2.85 Å, none at 2.97 Å, all of the V1–V2 pairs at 3.19 Å and all of the V1–V1 pairs at 4.72 Å", "energy_meV_per_magnetic_atom": -4.0}, {"order": "parallel spins", "energy_meV_per_magnetic_atom": 0}, {"order": "spins opposed in all of the V2–V2 pairs at 2.85 Å, none at 2.97 Å, half of the V1–V2 pairs at 3.19 Å and all of the V1–V1 pairs at 4.72 Å", "energy_meV_per_magnetic_atom": 1.8}]}, "ground_state": {"method": "r²SCAN+U", "program": "dft", "energy_above_hull_meV_per_atom": 7}, "notes_on_the_results": {"notes": ["By their coarse meshes of k-points, the list's energies can be several meV off.", "The crystal's relaxation began in space group Pnma with 28 atoms in the primitive cell, and didn't keep that symmetry.", "Spins are parallel out to 2.85 Å, and opposed in all of the V2–V2 pairs at 2.97 Å and in all of the V1–V1 pairs at 3.11 Å.", "This is the lowest state found from 65 collinear starts. The list's distances and energies, per V, are from rougher runs with fewer k-points, on one structure close to the final one. With the two compared states relaxed and with the full k-points, this state lies 21 meV per V below parallel spins. The list leaves out further states, from +18.6 up.", "The electrons with a U may settle in several states, and this is the lowest that a search found in this cell. The orbitals with a U have less symmetry than the starting structure, and the atoms were free to follow.", "The ground state's Fermi level lies about 0.1 eV above a gap of about 0.3 eV, with 4 electrons between them for every 56 atoms, and about 0.6 eV below a gap of about 1.6 eV, with 8 holes between them for every 56 atoms.", "The crystal comes out as a metal with its U, which suits insulators: a U favours moments, and an order of charges or orbitals that would open a gap can be missed."]}}